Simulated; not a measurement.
{"formula": "Ti6C2O3N", "space_group": "C2/m", "property": "plasma frequency and Fermi velocity", "method": {"name": "r²SCAN", "program": "The DFT code and BoltzTraP2 26.3.1", "known_error": "In our tests on 28 metals, its plasma frequencies missed the measured ones by 13% in the median and were mostly too high, most of all in the magnets Fe and FeSn, at 1.7 and 2.6 times the measured."}, "notes": ["BoltzTraP2 interpolated the bands from 3913 irreducible k-points. The sums over the Fermi surface are at 300 K, without spin–orbit coupling. The plasma frequency is Drude's, unscreened. All electrons are taken to have one mean free path λ, which isn't calculated. Correlations that make electrons heavier are left out."], "structure": {"cell": {"a": 5.228, "b": 9.054, "c": 5.304, "beta": 109.17}, "sites": [["Ti", "4i", 0.2385, 0, 0.2251], ["Ti", "8j", 0.2438, 0.3315, 0.2261], ["C", "4g", 0, 0.1667, 0], ["O", "2c", 0, 0, 0.5], ["O", "4h", 0, 0.3333, 0.5], ["N", "2b", 0, 0.5, 0]], "relaxed_in": "r²SCAN", "starting_structure": "a calculated one from the Alexandria database"}, "values": {"plasma_frequency_eV": 5.09, "rms_fermi_velocity_1e5_m_per_s": 4.81, "resistivity_times_mean_free_path_1e-16_ohm_m2": 9.83, "lowest_plasma_frequency_eV": 2.81, "highest_plasma_frequency_eV": 5.99, "resistivity_times_mean_free_path_along_best_axis_1e-16_ohm_m2": 7.35, "resistivity_times_mean_free_path_along_worst_axis_1e-16_ohm_m2": 25.8}, "ground_state": {"method": "r²SCAN", "program": "dft", "energy_above_hull_meV_per_atom": 6, "magnetic_order": "none"}, "notes_on_the_results": {"notes": ["The plasma frequency is 5.99 eV at 4° from a, 5.84 along b and 2.81 at 4° from the normal to the ab plane, with a root mean square of 5.09. On their own k-mesh, these sums have 0.42 states per eV and atom at the Fermi level.", "The resistivity times λ is 7.35 × 10⁻¹⁶ Ω m² at 2° from a, 7.68 along b and 25.8 at 2° from the normal to the ab plane, with a harmonic mean of 9.83."]}, "run_times": {"this_property": ["r²SCAN single point with band energies, 9 runs (12 atoms, 448 k-points): from 10 s (bands at 183 k-points) to 22 s (bands at 1,241 k-points) on 16 vCPUs (AMD EPYC), summing to 2.3 min.", "BoltzTraP2, band interpolation and Boltzmann transport, 3 runs (12 atoms, 7 bands): from 6 s (183 irreducible k-points) to 13 s (1,241 irreducible k-points) on 4 vCPUs (AMD EPYC), summing to 26 s.", "BoltzTraP2, band interpolation and Boltzmann transport (12 atoms, 7 bands, 3,913 irreducible k-points): 54 s on 32 vCPUs (AMD EPYC).", "Together these used 68 vCPU-minutes."]}}